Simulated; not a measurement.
{"formula": "Cu2AuPS4", "space_group": "I-42m", "property": "dielectric response", "method": {"name": "r²SCAN perturbation theory, at 0 K", "program": "dft", "known_error": "In our tests against measurements, in r²SCAN, electronic permittivities over 5, in transition metals' compounds, were typically 16% too high (12 crystals)."}, "notes": ["In our tests on crystals that have gaps under 1.5 eV and no Pb or Bi, the electronic permittivity was up to 40% off.", "Our six compounds of Cu had electronic permittivities 15 to 38% too high.", "The indices and the reflectance, at normal incidence, hold well below the gap and above the vibrations, and the polarisability is by Clausius and Mossotti's relation. A single permittivity is a mean over directions, and the single index and the reflectance follow from the mean electronic permittivity. The principal indices are listed lowest first, and the birefringence is their spread.", "Tensors have x along a and y in the plane of a and b, and a Born tensor is that of the atom at its site's listed position, with a row for each direction of the field.", "The listed frequencies are harmonic, at Γ and transverse, with each degenerate set given once, and a negative one is imaginary. Stability away from Γ wasn't calculated.", "The values leave out spin–orbit coupling.", "The remaining notes are on the crystal's structure and ground state.", "r²SCAN puts Cu's and Ag's filled d levels too high, so such a compound's gap is typically 0.6 to 1.1 eV too narrow, and can close."], "caution": "Some of these results are doubtful; see the notes after them.", "structure": {"cell": {"a": 5.42, "c": 9.953}, "sites": [["Cu", "4d", 0, 0.5, 0.25], ["Au", "2a", 0, 0, 0], ["P", "2b", 0, 0, 0.5], ["S", "8i", 0.2173, 0.2173, 0.3738]], "relaxed_in": "r²SCAN", "starting_structure": "a calculated one from the Alexandria database"}, "values": {"static_permittivity": null, "electronic_permittivity": 9.71, "ionic_permittivity": null, "refractive_index": 3.12, "principal_refractive_indices": [3.017, 3.165, 3.165], "birefringence": 0.148, "reflectance_below_the_gap": 0.264, "electronic_polarisability_Å3_per_formula_unit": 26.0, "static_permittivity_tensor": null, "electronic_permittivity_tensor": [[10.0, 0, 0], [0, 10.0, 0], [0, 0, 9.1]], "born_charges_e": [{"site": "Cu", "mean": 0.82, "tensor": [[0.79, -0.3, 0], [0.3, 0.79, 0], [0, 0, 0.88]]}, {"site": "Au", "mean": 1.14, "tensor": [[1.41, 0, 0], [0, 1.41, 0], [0, 0, 0.6]]}, {"site": "P", "mean": 3.26, "tensor": [[3.38, 0, 0], [0, 3.38, 0], [0, 0, 3.03]]}, {"site": "S", "mean": -1.51, "tensor": [[-1.59, -0.77, 0.6], [-0.77, -1.59, 0.6], [0.46, 0.46, -1.35]]}], "infrared_active_frequencies_cm-1": [-6, 26, 112, 149, 162, 250, 264, 286, 451, 464], "permittivity_that_each_adds": null, "other_optical_frequencies_cm-1": [77, 277, 290, 306, 368], "highest_polar_longitudinal_frequency_cm-1": 485}, "ground_state": {"method": "r²SCAN", "program": "dft", "energy_above_hull_meV_per_atom": 59, "magnetic_order": "none"}, "notes_on_the_results": {"notes": ["The least direct gap is only 1.13 eV in r²SCAN, whose gaps are usually too narrow, so the electronic permittivity and the figures that grow with it may be too large. In our tests r²SCAN's ε∞ was 7% above measurement in GaAs, but 29% in Cu₂O, whose band edge has d states.", "The static permittivity is too unsure to count as a result. A polar vibration, at 6i cm⁻¹, is too near zero to tell whether the crystal would distort, since for such a vibration a real frequency under 20 cm⁻¹ can't be told from an imaginary one. From the electrons and the real vibrations alone, the static permittivity would be 12.5 in the plane of a and b and 10.8 along c, with a mean of 11.9. That leaves out a polar vibration that came out imaginary or at zero, so a real crystal's value may be far higher for a field along that vibration's dipole.", "The lowest optical vibration's kinetic energy is 49% Au, 34% Cu and 16% S, and the highest one's 62% P and 38% S."]}, "run_times": {"this_property": ["r²SCAN DFPT Γ-point phonons, permittivity and Born charges with their ground state (8 atoms, 144 k-points, further k-points of its own for the field's response): 64 s on 16 vCPUs (Intel Xeon).", "r²SCAN DFPT Γ-point phonons with their ground state (8 atoms, 600 k-points): 25 s on 16 vCPUs (AMD EPYC).", "Together these used 24 vCPU-minutes."]}}